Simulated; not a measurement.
{"formula": "CsNO3", "space_group": "P3_1", "property": "relaxed structure and ground state", "method": {"name": "PBE+D3", "program": "dft", "in_general": "The crystal is relaxed with density functional theory in a plane-wave PAW code, using PBE+D3, with spin. That is PBE, a GGA functional, with the D3(BJ) correction for dispersion forces. DFT starts from a learned potential's guess (PET-MAD or PET-OMat) where that lies near the starting structure, and from the starting structure too where the guess goes far. A few collinear magnetic orders are tried wherever a moment survives, and the relaxation keeps the starting symmetry unless such an order lowers it. All this is at 0 K, for perfectly ordered crystals, without zero-point energy, spin–orbit coupling or a Hubbard U."}, "structure": {"cell": {"a": 11.004, "c": 7.79}, "sites": [["Cs", "3a", 0.0981, 0.2201, 0], ["Cs", "3a", 0.1108, 0.5555, 0.3494], ["Cs", "3a", 0.446, 0.2295, 0.3703], ["N", "3a", 0.0969, 0.8948, 0.1389], ["N", "3a", 0.1321, 0.5938, 0.8256], ["N", "3a", 0.4634, 0.2246, 0.8989], ["O", "3a", 0.0192, 0.242, 0.4351], ["O", "3a", 0.0656, 0.8139, 0.266], ["O", "3a", 0.0738, 0.4648, 0.7951], ["O", "3a", 0.0972, 0.6404, 0.9534], ["O", "3a", 0.1104, 0.1096, 0.3794], ["O", "3a", 0.2285, 0.6804, 0.7262], ["O", "3a", 0.4156, 0.3042, 0.9353], ["O", "3a", 0.4215, 0.1461, 0.7691], ["O", "3a", 0.5563, 0.2234, -0.0048]], "relaxed_in": "PBE+D3", "starting_structure": "a calculated one from the Materials Project", "before_relaxation": {"space_group": "P3_1", "cell": {"a": 10.846, "c": 7.681}, "sites": [["Cs", "3a", 0.099, 0.2217, 0], ["Cs", "3a", 0.1089, 0.5537, 0.3512], ["Cs", "3a", 0.4451, 0.2305, 0.3765], ["N", "3a", 0.0977, 0.8997, 0.1348], ["N", "3a", 0.136, 0.5983, 0.8257], ["N", "3a", 0.4677, 0.2278, 0.9083], ["O", "3a", 0.0091, 0.2324, 0.4275], ["O", "3a", 0.0718, 0.8179, 0.2624], ["O", "3a", 0.0745, 0.4668, 0.8003], ["O", "3a", 0.103, 0.6503, 0.9523], ["O", "3a", 0.1097, 0.1049, 0.3781], ["O", "3a", 0.2337, 0.6821, 0.7225], ["O", "3a", 0.4222, 0.3107, 0.9466], ["O", "3a", 0.4229, 0.1486, 0.7768], ["O", "3a", 0.561, 0.224, 0.0044]]}}, "values": {"volume_Å3_per_atom": 18.15, "density_g_per_cm3": 3.57, "formation_energy_eV_per_atom": -1.086, "band_gap_eV": 3.39, "least_direct_gap_eV": 3.41, "magnetic_order": "none"}, "notes_on_the_results": {"notes": ["Relaxed CsNO₃: space group P3_1, 45 atoms in the primitive cell, 18.15 Å³ per atom, 3.57 g/cm³", "Neighbours: Cs1 has 12 O at 3.14 to 3.61 Å. Cs2 and Cs3 have 11 O at 3.14 to 3.58 Å [more O from 3.67 Å]. N1, N2 and N3 have 3 O at 1.25 to 1.27 Å. O1, O2, O4, O5, O6, O8 and O9 have 1 N at 1.26 to 1.27 Å and 4 Cs at 3.14 to 3.61 Å. O3 and O7 have 1 N at 1.25 to 1.26 Å and 3 Cs at 3.16 to 3.58 Å. The shortest Cs–N distance is 3.66 Å.", "Formation energy: −1.086 eV per atom, from bcc Cs (space group Im-3m), N₂ molecules and O₂ molecules.", "Magnetism: no moments survive from a start with parallel spins.", "Band gap (PBE+D3): 3.39 eV, indirect, from Γ to L. The least direct gap is 3.41 eV, at L."]}, "run_times": {"this_calculation": ["The learned potential PET-MAD, first guess at the structure, which DFT may not use (45 atoms): 22 s on 4 vCPUs (Intel Xeon).", "PBE+D3 single point (45 atoms, 12 k-points, spin-polarised): 56 s on 4 vCPUs (Intel Xeon).", "PBE+D3 single point (45 atoms, 48 k-points): 34 s on 16 vCPUs (Intel Xeon).", "PBE+D3 relaxation (45 atoms, 12 k-points, 6 steps): 13 s on 16 vCPUs (AMD EPYC).", "PBE+D3 single point with band energies, 2 runs (45 atoms, 12 k-points): 12 s (bands at 16 k-points) and 12 s (bands at 12 k-points) on 16 vCPUs (AMD EPYC).", "s-dftd3, D3 dispersion energies at several volumes (45 atoms): 1 s on 4 vCPUs (Intel Xeon).", "Together these used 24 vCPU-minutes."]}}